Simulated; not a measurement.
{"step": "P2* → 2 P*", "face": "NiSi(111)", "about": "Part of a survey of atoms and small clusters of C, B, Si and P, some with N or O, which a precursor or co-reactant might leave in the thermal atomic layer deposition of NiSi on itself. The slab was cut from the crystal at rev-vdW-DF2's lattice (a = 5.156, b = 3.364, c = 5.600 Å), and is 8.2 Å thick, with its lowest 57% of atoms held and Ni and Si outermost. In rev-vdW-DF2 it had the lowest surface energy, by only 1 to 3%, of 39 endings of 9 low-index faces that aren't polar, each in its smallest cell, at chemical potentials midway between those of the film's equilibria with its two neighbouring solids. In rev-vdW-DF2's tests of this slab with Cl, CO and an adatom, a finer k-mesh than the energies' moved an energy of adsorption by up to 0.01 eV (0.8%), a wider cell (where the site was the same) by 0.009 eV (0.7%), and more held layers by 0.03 eV (2.3%), where the percentages are of those energies' mean size.", "method": "Plane-wave PAW DFT in our DFT code. rev-vdW-DF2 made the structures and vibrations, from starts that learned potentials proposed, and r²SCAN+rVV10, optB88-vdW and RPBE are single points on those structures. optB88-vdW is close kin to rev-vdW-DF2, so their agreement shows little, and RPBE has no dispersion, so it binds large fragments too weakly. A star marks what is adsorbed. Each fragment is alone in its cell on a clean face, where a film that grows is crowded and rough. Energies are electronic, with no zero-point energy unless they say so. The slab is Ni42Si48, with its lowest 51 atoms held, in a cell of 1.16 nm² by 22.5 Å, with a dipole correction. Its k-mesh is 2×2 shifted for structures and 3×3 shifted for energies, which are extrapolated from a Gaussian smearing of 0.2 eV. Each energy had a search for lower electronic states. rev-vdW-DF2's also tested for a magnet, and the other methods have spin only where it found one. Wavenumbers are with the slab held still, so by the reduced mass the stretch of a bond to one of its atoms is too low, by up to about half where that atom is much the lighter. Reactants and products are each at their lowest found, and apart, from runs that aren't among those timed here. Atoms count as bonded within 1.22 times the sum of their covalent radii plus 0.1 Å, and hollows of different stacking aren't told apart.", "search": "The learned potential PET-MAD began 18 scans and 40 guesses with the bonds half made, and refined the lowest, which it also tried at 24 other places. Another learned potential climbed from 32 copies of the lowest tops. DFT tried 4 of the lowest paths, and a lower one may exist. Moves between sites and conformers are taken to be faster than the step. One calculator jumped between all these structures, which is the likely cause of any warning on its trajectory's energy.", "known_errors": ["Against 15 barriers of small molecules on Ru, Rh, Ir and NiAl, derived from measurements (three are those of functionals that match molecular beams, one of them RPBE), the mean absolute error was 0.41 eV (46% of the mean size) in rev-vdW-DF2, 0.50 (55%) in r²SCAN+rVV10, 0.35 (39%) in optB88-vdW and 0.16 (18%) in RPBE. On average rev-vdW-DF2 put the 7 from the gas 0.56 eV (77%) too low, the 5 splittings on the surface 0.29 eV (31%) too low and the 3 recombinations 0.28 eV (22%) too high. In rev-vdW-DF2, 29 differences between them of over 0.2 eV (0.87 on average) were 58% off, and 86% had the right sign. So rev-vdW-DF2 missed our pass mark (0.2 eV and 25%, with differences under 50% off and 85% right in sign). RPBE met it. Trends between faces are barely tested. No measured case had a halogen, a precursor or a large ligand, or was on Mo or a silicide.", "No measured case had B, Si, P, a bare cluster or a C–C scission, and the error in an energy of formation grows with each atom.", "A random 162 steps were searched again on PET-MAD alone, about three times as hard and from another seed. In rev-vdW-DF2 its top was over 0.1 eV lower (about 14% of a typical barrier) in 24, and that much higher in 11. Only 10 of the lower ones were converged saddles that lead to the products, and those were at most 0.5 eV lower.", "As a test of the program alone, VASP made r²SCAN+rVV10 single points on the same structures for 1099 steps of smaller fragments without spin. Its barriers differed from our DFT code's by a mean 0.004 eV (0.6% of their mean size), and by at most 0.03."], "outcome": "The top is a saddle that was converged on DFT's forces, with a negative curvature along its mode. DFT relaxations from its two sides gave the structures before and after it. Those could stop at 0.05 eV/Å, so either may be a shelf and no true minimum.", "top_above_the_reactants_eV": {"rev-vdW-DF2": 0.4, "r²SCAN+rVV10": 0.41, "optB88-vdW": 0.43, "RPBE": 0.57, "range": "0.17 eV, 38% of their mean size (0.03 eV without RPBE)"}, "reaction_energy_eV": {"rev-vdW-DF2": -0.66, "r²SCAN+rVV10": -0.76, "optB88-vdW": -0.61, "RPBE": -0.58, "range": "0.18 eV, 28% of their mean size (0.15 eV without RPBE)", "signs": "agree"}, "rates": {"about": "By transition-state theory, at kT/h over the highest in free energy of the top and the two sides, with no tunnelling, diffusion or count of equivalent paths. Where two fragments meet, a constant is per site, and is to be multiplied by both coverages. The adsorbate's atoms vibrate harmonically on a rigid slab, with imaginary modes and those under 50 cm⁻¹ raised to that, which understates the entropy of what is loosely bound.", "°C": [200, 300, 400], "forward": {"rev-vdW-DF2_zero_point_change_to_the_top_eV": -0.01, "rev-vdW-DF2_prefactor_over_the_top_at_300_°C_per_s": "3.4e+12", "log10_rate_constant_per_s": {"rev-vdW-DF2": [8.3, 9.1, 9.6], "r²SCAN+rVV10": [8.3, 9.1, 9.6], "optB88-vdW": [8.1, 8.9, 9.4], "RPBE": [6.6, 7.7, 8.4], "range": [1.7, 1.4, 1.2], "range_without_RPBE": [0.2, 0.2, 0.2]}}, "backward": {"rev-vdW-DF2_zero_point_change_to_the_top_eV": 0.0, "rev-vdW-DF2_prefactor_over_the_top_at_300_°C_per_s": "2.9e+12", "log10_rate_constant_per_s": {"rev-vdW-DF2": [1.1, 3.1, 4.5], "r²SCAN+rVV10": [0.1, 2.2, 3.7], "optB88-vdW": [1.4, 3.4, 4.7], "RPBE": [0.2, 2.4, 3.9], "range": [1.3, 1.2, 1.0], "range_without_RPBE": [1.3, 1.2, 1.0]}}}, "in_rev-vdW-DF2": {"apart": {"P2*": "P to 2 Si; P to 1 Ni and 2 Si", "P*": "P to 1 Ni and 3 Si"}, "along_the_path": {"before": {"eV_against_the_top_on_the_structures_mesh": -0.15, "parting_P1–P2_Å": 2.32, "bonded": "P to 1 Ni and 3 Si; P to 1 Ni and 1 Si"}, "top": {"eV_against_the_top_on_the_structures_mesh": 0.0, "parting_P1–P2_Å": 3.05, "bonded": "P to 1 Ni and 3 Si; P to 1 Ni and 1 Si"}, "after": {"eV_against_the_top_on_the_structures_mesh": -0.12, "parting_P1–P2_Å": 3.87, "bonded": "P to 1 Ni and 3 Si; P to 2 Ni and 1 Si"}}, "at_the_top": {"bonds_to_the_slab_Å": {"P1–Si(s)": [2.31, 2.31, 2.42], "P1–Ni(s)": [2.44], "P2–Ni(s)": [2.16], "P2–Si(s)": [2.19]}, "bader_charge_e": -1.42, "bader_charges_e": {"P1": -0.82, "P2": -0.59}, "work_function_eV": {"clean": 4.92, "with_it": 4.97}, "d_band_centre_of_the_bonded_atoms_when_clean_eV": -2.1, "largest_move_of_a_slab_atom_Å": 0.31, "wavenumbers_cm-1": "74i 204 260 269 274 352", "structure_Å": "P1 0.00 0.00 0.89; P2 -2.38 -1.84 1.42; Ni(s) 0.45 -0.34 -1.48; Si(s) -1.70 0.55 -0.57; Si(s) 1.52 1.34 -0.21; Si(s) 1.25 -1.89 0.04; Si(s) -1.84 -3.15 -0.25; Ni(s) -3.53 -0.96 -0.18"}}, "run_times": ["a search for a fragment's poses with the learned potential PET-MAD (92 atoms): 126 s on 16 vCPUs (AMD EPYC).", "a search for a step's saddles with the learned potential PET-MAD (92 atoms): 456 s on 16 vCPUs (AMD EPYC).", "rev-vdW-DF2 search for a saddle and its ends in our DFT code, with the learned potential PET-MAD choosing the steps, 2 runs (92 atoms): 115 to 765 s each on 16 vCPUs (AMD EPYC, Intel Xeon).", "rev-vdW-DF2 relaxation of a slab in our DFT code (90 atoms): 40 s on 16 vCPUs (AMD EPYC).", "rev-vdW-DF2 single point on a slab in our DFT code, with a search for lower electronic states, 3 runs (90 to 92 atoms): 17 to 328 s each on 16 vCPUs (AMD EPYC, Intel Xeon).", "r²SCAN+rVV10 single point on a slab in our DFT code, with a search for lower electronic states, 2 runs (90 to 92 atoms): 106 to 198 s each on 16 vCPUs (AMD EPYC).", "optB88-vdW single point on a slab in our DFT code, with a search for lower electronic states, 2 runs (90 to 92 atoms): 37 to 86 s each on 16 vCPUs (AMD EPYC, Intel Xeon).", "RPBE single point on a slab in our DFT code, with a search for lower electronic states, 2 runs (90 to 92 atoms): 27 to 31 s each on 16 vCPUs (AMD EPYC).", "searches for saddles and their ends with a learned potential, and not DFT (92 atoms): 20 s on one shared H100.", "rev-vdW-DF2 force constants of an adsorbate by finite differences in our DFT code (92 atoms): 183 s on 16 vCPUs (Intel Xeon)."]}